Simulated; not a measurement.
{"molecule": "AsOF2", "what": "The cross section and rate for the ionisation of difluorooxoarsenic by electrons, with its polarisability, in the gas", "formula": "AsF2O", "about": "Each species is calculated as one molecule in vacuum, in its lowest form found. Molecules are chosen to fill series, and some have never been made.", "series": ["The ions of MOF2, in the gas", "The ions of As(O)X2, in the gas", "The ions of AsOFₙ, in the gas"], "method": {"structure": "The lowest form found of the neutral, a doublet, from starts that the learned potential OrbMol-v2 proposed. It was relaxed in ωB97X-D3(BJ), in PySCF.", "cross_section": "The binary-encounter-Bethe (BEB) model of Kim and Rudd (Phys. Rev. A 50, 3954), a formula with no fitted constant, on the binding and kinetic energies of Hartree–Fock orbitals from PySCF 2.15.1. Those are in def2-TZVP. The level with the largest share (94%) of the orbital that ωB97X-D3(BJ)'s ion lacks is moved to ωB97M-V's vertical ionisation energy, as is any that lies above that, and the others keep Hartree–Fock's energies, which are often too deep. The rates depend strongly on those levels, so they're rougher than the peak. It's the total over all the ions that a collision gives, but leaves out excitation followed by autoionisation. Orbitals of like energies are listed together. Atoms beyond Ne have that basis uncontracted, and SBKJC core potentials, after Huo and Kim (Chem. Phys. Lett. 319, 576). Ionisation from those cores is left out.", "on_G₀W₀'s_levels": "The same sum, on ωB97X-D3(BJ)'s orbitals in that basis, with their binding energies from PySCF's G₀W₀ (density-fitted, by analytic continuation), and with no level moved. Each estimates a band of the photoelectron spectrum, without spin–orbit coupling, though beyond about 20 eV a real band often breaks up into satellites. Levels that DFT puts deeper than 40 eV only keep DFT's energies, and are marked so. A level's make-up is Löwdin's, in the free atoms' orbitals. Each spin has levels of its own, which only roughly stand for the ion's multiplets.", "dipole_and_polarisability": "ωB97M-V without its VV10 term, in PySCF, with all electrons in x2c-TZVPPall and diffuse functions. The polarisability is the electronic part alone, from the dipole in small static fields."}, "checks_against_measurements": ["On 13 measured peak cross sections of main-group molecules (etchants, CO2 and halides of Si, Ga, Ge and Sn), BEB on Hartree–Fock's levels is off by a mean of 1.54 Å² (20.6%), and it misses the limits that were set beforehand (20% in values, 50% in their differences, and 85% of those with the right sign). Its mean signed error is -9.8%, and its largest is 3.71 Å². Its differences between related molecules are 38% off, and 10 of the 11 that are clearly not zero have the right sign. On those 13, BEB on G₀W₀'s levels is off by 22.7%, and misses the limits too. On 7 more (alcohols, oxides of nitrogen and C2H2), which are too few to judge, the two are off by 12.5% and 20.6%, or 16.1% and 19.5% with a rough value for SiMe4.", "The rates, and the cross sections away from the peak, aren't checked.", "On 240 measured photoelectron bands up to 20 eV, of 50 small closed-shell molecules with no metal (matched in order), G₀W₀ is off by a mean of 0.24 eV (1.6%) and at most 1.0 eV, which passes the limit of 3% that was set beforehand. On 58 measured first bands of closed shells, many with heavy atoms, G₀W₀ is off by a mean of 0.15 eV (1.3%) and at most 0.5 eV, which passes the limit of 3% that was set beforehand. Radicals' aren't checked.", "On 16 measured polarisabilities (of hydrides, halides, three metallocenes and OsO4), ωB97M-V is off by a mean of 0.31 Å³ (3.6%), which passes the limit of 6% that was set beforehand, as do its trends. It had no case like this one, so this counts as unchecked."], "doubts": ["Some of these results are doubtful; see the notes after them."], "vertical_ionisation_energy_eV": {"ωB97M-V": 12.07, "PBE0-D3(BJ)": 12.04, "r²SCAN-D4": 11.97, "B2GP-PLYP-D3(BJ)": 12.09, "CCSD(T)": 12.05}, "Hartree–Fock_orbitals_[binding_eV,kinetic_eV,electrons]": [[12.6, 36.9, 1], [12.6, 42.0, 1, "moved to the ionisation energy"], [15.5, 63.5, 1], [16.6, 68.2, 1], [17.4, 72.3, 2], [17.7, 87.7, 2], [18.4, 83.2, 2], [19.1, 75.5, 3], [19.5, 70.9, 2], [20.0, 73.4, 1], [20.3, 65.1, 1], [23.3, 56.9, 1], [24.0, 54.0, 1], [35.5, 69.9, 1], [39.2, 77.7, 1], [43.6, 102.8, 3], [44.2, 98.1, 1], [562.3, 794.6, 2], [716.1, 1013.4, 4]], "BEB_cross_section_Å²": {"15 eV": 0.193, "20 eV": 0.783, "30 eV": 2.56, "50 eV": 4.5, "70 eV": 5.3, "100 eV": 5.63, "200 eV": 5.07, "500 eV": 3.29, "1000 eV": 2.08}, "its_peak": {"eV": 106, "Å²": 5.64}, "BEB_rate_coefficient_for_Maxwellian_electrons_m³_per_s": {"kT = 2 eV": {"value": 2.7e-17, "with_the_methods'_highest_and_lowest_ionisation_energies": [2.7e-17, 2.8e-17]}, "kT = 3 eV": {"value": 3.4e-16, "with_the_methods'_highest_and_lowest_ionisation_energies": [3.3e-16, 3.4e-16]}, "kT = 5 eV": {"value": 3.3e-15, "with_the_methods'_highest_and_lowest_ionisation_energies": [3.3e-15, 3.3e-15]}, "kT = 10 eV": {"value": 2.4e-14, "with_the_methods'_highest_and_lowest_ionisation_energies": [2.4e-14, 2.5e-14]}}, "on_G₀W₀'s_levels": {"G₀W₀_levels_[binding_eV,kinetic_eV,electrons,make-up]": [[12.3, 53.9, 1, "26% As 4s, 25% F 2p"], [12.6, 51.8, 1, "52% O 2p, 21% As 4p"], [12.9, 63.8, 1, "86% O 2p"], [13.4, 65.8, 1, "86% O 2p"], [14.0, 68.2, 1, "79% O 2p"], [15.2, 71.6, 1, "47% F 2p, 39% O 2p"], [15.7, 89.0, 2, "98% F 2p"], [16.1, 82.0, 3, "88% F 2p"], [17.1, 70.2, 3, "76% F 2p"], [17.3, 65.0, 1, "53% F 2p, 27% O 2p"], [18.0, 74.0, 2, "80% F 2p"], [21.3, 56.1, 2, "43% F 2p, 31% As 4s"], [30.2, 70.4, 1, "72% O 2s"], [31.5, 74.2, 1, "75% O 2s"], [37.6, 102.9, 3, "88% F 2s"], [38.3, 96.3, 1, "82% F 2s"], [524.6, 793.9, 2, "100% O 1s", "DFT's"], [674.6, 1012.9, 4, "100% F 1s", "DFT's"]], "BEB_cross_section_Å²": {"15 eV": 0.25, "20 eV": 1.32, "30 eV": 3.43, "50 eV": 5.63, "70 eV": 6.48, "100 eV": 6.78, "200 eV": 5.99, "500 eV": 3.84, "1000 eV": 2.42}, "its_peak": {"eV": 101, "Å²": 6.78}, "BEB_rate_coefficient_for_Maxwellian_electrons_m³_per_s": {"kT = 2 eV": 3.8e-17, "kT = 3 eV": 5e-16, "kT = 5 eV": 4.7e-15, "kT = 10 eV": 3.3e-14}, "agreement": "Its first level, at 12.29 eV, is 2% above ωB97M-V's vertical ionisation energy. Its peak is 20% above that on Hartree–Fock's levels, and its rate at kT = 3 eV is 47% above theirs."}, "in_ωB97M-V": {"dipole_moment_D": 2.07, "mean_polarisability_Å³": 5.45}, "atoms_in_ωB97X-D3(BJ)_Å": "As 0.000 0.000 0.000; O 1.300 -0.807 -0.625; F 0.453 1.630 0.299; F -0.180 -0.439 1.651", "notes_on_the_results": {"doubts": ["In ωB97M-V, AsOF2⁺ at the neutral's structure is a mixture of spins (⟨S²⟩ is 0.65, against 0.00 for a pure singlet), and no energy is corrected for that."]}, "run_times": ["ωB97X-D3(BJ) relaxations of a neutral species, with its vibrations, and its single points in four functionals and with spin–orbit coupling, and its ions at that structure, its Hartree–Fock orbitals and its dipole in small fields, in PySCF (4 atoms): 246 s on 4 vCPUs (AMD EPYC).", "ωB97X-D3(BJ) single points of a neutral and its cation, with the neutral's Hartree–Fock orbitals and G0W0 levels, in PySCF (4 atoms): 50 s on 4 vCPUs (AMD EPYC)."]}